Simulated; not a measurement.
{"formula": "CaAu2", "space_group": "Imma", "property": "electric field gradients and quadrupole couplings", "method": {"name": "r²SCAN", "program": "dft", "known_error": "These runs use's own PAW data, which differ from the ground state's."}, "notes": ["The gradients are for atoms at rest. Vzz is the tensor's principal value of largest size. A coupling is the size of eQVzz/h, for the isotope's tabulated quadrupole moment Q (Stone, IAEA, INDC(NDS)-0833, 2021).", "Spin–orbit coupling is left out, which can move the gradients at and beside Au. In our tests it moved some heavy elements' by next to nothing, and Bi's in Bi₂Se₃ by over half."], "caution": "Some of these results are doubtful; see the notes after them.", "values": {"sites": {"Ca": {"Vzz_1e21_V_per_m2": -0.36, "asymmetry": 0.66, "isotope": "43Ca", "quadrupole_coupling_size_MHz": 0.355, "highest_NQR_line_MHz": 0.073}, "Au": {"Vzz_1e21_V_per_m2": 19.6, "asymmetry": 0.26, "Vzz_axis": "towards a neighbouring Au", "isotope": "197Au", "quadrupole_coupling_size_MHz": 260, "highest_NQR_line_MHz": 131}}}, "structure": {"cell": {"a": 4.631, "b": 7.093, "c": 8.18}, "sites": [["Ca", "4e", 0, 0.25, 0.0404], ["Au", "8h", 0, 0.0397, 0.6621]], "relaxed_in": "r²SCAN", "starting_structure": "a measured one from the Crystallography Open Database"}, "ground_state": {"method": "r²SCAN", "program": "dft", "energy_above_hull_meV_per_atom": 0, "magnetic_order": "none"}, "notes_on_the_results": {"notes": ["By Löwdin's projections in the DFT code, Au's d orbitals hold 9.75 electrons, and dxy + dx²−y² − (dxz + dyz)/2 − dz² is −0.02, with z along the axis of Vzz. These counts move charge from anions to cations, so they compare only between sites with like neighbours, and to about 0.03 electron. A positive imbalance makes Vzz more positive, but uneven p orbitals, which aren't counted, often outweigh it.", "The gradient at Au is less sure than the known error says. Those of linear gold(I) were 11 to 38% too small, and those of square-planar gold(III) up to 1.9 mm/s off, most of all where the measured one is near zero.", "At Ca, a coarser mesh of k-points may change the gradient by up to a quarter, or by 0.04 × 10²¹ V/m² where it is small.", "The remaining notes are on the crystal's structure and ground state.", "Learned potentials relaxed some other structures of this formula and put them higher, and DFT didn't calculate them, so one may still be lower."]}, "run_times": {"this_property": ["r²SCAN single point with electric field gradients (6 atoms, 3,000 k-points): 98 s on 4 vCPUs (Intel Xeon).", "r²SCAN single point with electric field gradients on a coarser k-mesh as a check (6 atoms, 1,440 k-points): 16 s on 4 vCPUs (AMD EPYC).", "r²SCAN single point (6 atoms, 648 k-points): 10 s on 4 vCPUs (AMD EPYC).", "Together these used 8.3 vCPU-minutes."]}}